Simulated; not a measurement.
{"formula": "Zr6PtSe2", "space_group": "P-62m", "property": "barrier to an atom's migration", "of": {"atom": "Se", "mechanism": "vacancy", "path": "the easiest"}, "method": {"name": "r²SCAN in a supercell, on paths from nudged elastic bands in the learned potential PET-MAD", "program": "The DFT code, with UPET 0.3.1 and ASE 3.30 for the paths", "known_error": ""}, "notes": ["The barrier is the least energy, above the lowest form of one isolated vacancy, at which the hops that were found join into an endless path. The energy to make the vacancy, its binding to other defects, and zero-point motion are left out.", "The supercell has 54 atoms and repeats every 10.6 Å, with the crystal's lattice held. The vacancy is neutral, since the crystal is a metal.", "The potential's own figures and the size corrections come from structures that the learned potential PET-MAD relaxed and DFT didn't. The potential was trained on r²SCAN.", "Each energy has its own size correction, for the strain between the defect and its periodic copies, which the potential finds in a cell of 216 atoms.", "The search follows a limited number of forms and hops, and can miss a lower path.", "Fixed settings of the search for hops, unless a run says otherwise: BFGS relaxes the defect's forms to 0.015 eV/Å or for 150 steps, whichever comes first. Each hop is first relaxed halfway along, in up to 5 of the roomiest ways past the atoms in between. Only hops that may bear on a barrier, and a few more, get a band, by one of those ways. Another way gets one only if its middle lies below that band's top, so a lower way can be missed. A band starts with 5 to 9 images between its ends, and has springs of 1 eV/Å² and the improved tangent. FIRE moves it to 0.3 eV/Å or for 25 steps, and then, with its top image climbing and looser limits for the others, to 0.04 eV/Å or for 80 steps. A band that passes a resting place is split there. A top image that hasn't settled is then moved on its own, by BFGS. A hop is given up if its ends relax to other places, if over 0.12 eV/Å is left on its top image, or if an atom jumps over 2.2 Å between images. In a larger cell BFGS relaxes each form and saddle to 0.01 eV/Å or for 110 steps, with a saddle kept from moving along its unstable mode, or along its band if none is found. It counts as lost there if its fastest atom's distance to one of its 4 nearest neighbours changes by over 0.3 Å. Any band still running 120 minutes into the search is stopped, and so is any relaxation at 180 minutes.", "Fixed settings of the denser bands in PET-MAD: up to 12 hops that still have no saddle, and may decide the easiest path or the barrier that was asked for, get such bands from two starts, and keep the lower. Those have 7 to 35 images between their ends, whatever number the run has set, and springs of 5 eV/Å². FIRE moves them whole for up to 250 steps, and only then do their top images climb, by BFGS. They are given up 220 minutes into the search, and in this potential the search's other two limits on time are 180 minutes longer than usual.", "Fixed settings of DFT's correction of a hop: it takes up to 10 quasi-Newton steps, which start from the potential's force constants and move no atom over 0.2 Å. They end once the next is predicted to change the energy by under 0.02 eV, or 0.06 after the last that is allowed, and that change is added. A saddle whose first forces reach 0.15 eV/Å (rms) is also tested by a step off it, if any step is left.", "The values leave out spin–orbit coupling."], "structure": {"cell": {"a": 7.525, "c": 3.703}, "sites": [["Zr", "3f", 0.4158, 0, 0], ["Zr", "3g", 0.743, 0, 0.5], ["Pt", "1a", 0, 0, 0], ["Se", "2d", "1/3", "2/3", 0.5]], "relaxed_in": "r²SCAN", "starting_structure": "a calculated one from the Alexandria database"}, "values": {"barrier_eV": 0.94, "path_crosses_the_crystal": "along c", "hops_calculated_in_DFT": [{"between": "two Se sites", "length_Å": 3.7, "direction": "along c", "saddle_above_the_lowest_form_eV": 0.94}], "neighbours_of_the_moving_atom": {"at_the_limiting_saddle": "6 Zr at 2.71 to 3.02 Å", "nearest_other_atom_there": "Zr at 3.48 Å", "nearest_Zr_there_had_they_not_moved": "2.30 to 3.18 Å", "nearest_Zr_when_it_is_on_its_lattice_site": "9 at 2.84 to 2.92 Å"}, "size_correction_in_the_barrier_eV": -0.1, "by_the_learned_potential_alone": {"barrier_eV": 0.94, "energies_along_the_limiting_hop_without_size_correction_eV": [0.03, 0.48, 0.91, 1.01, 0.88, 1.04, 0.88, 0.43, 0.03], "limiting_hop_bows_by_Å": 0.0}}, "ground_state": {"method": "r²SCAN", "program": "dft", "energy_above_hull_meV_per_atom": 50, "magnetic_order": "none"}, "notes_on_the_results": {"notes": ["In the potential, and before any correction for the cell's size, the limiting hop has a resting place on the way, 0.16 eV below the saddle.", "On the potential's vacancy and saddle, r²SCAN found forces of 0.12 eV/Å (rms). Relaxing them in r²SCAN moved atoms by up to 0.17 Å. That took 1 step for the vacancy and 1 step for the saddle.", "Of 3 candidate hops, the potential has a finished band for each. With no correction for the cell's size, it has the limiting hop's top at 1.04 eV. The lowest hops that this calculation left to the potential are one of 4.34 Å along ⟨1 −1 0⟩, with its top at 3.07 eV; one of 5.71 Å, at 4.64 eV.", "Joining hops into one network in all three directions takes 3.04 eV, by a calculation that rests partly on structures which only the potential relaxed.", "In the supercell the potential has 1.04 eV for the saddle that limits its own easiest path, and on the same structures, with no atom moved, a second potential, PET-OMat, has 0.81 eV."]}, "run_times": {"this_property": ["The learned potential PET-MAD, relaxations and nudged elastic bands for a vacancy's hops, then single points of the smaller cell in PET-OMat (53 atoms, at least 3 paths, minima and saddles relaxed again with 215 atoms): 11 min on 16 vCPUs (AMD EPYC).", "The learned potential PET-MAD, finite-difference Hessian to precondition DFT's steps, 2 runs (53 atoms): 45 to 46 s each on 4 vCPUs (AMD EPYC).", "r²SCAN single point, 4 runs (53 atoms, 50 k-points): 61 to 99 s each on 16 vCPUs, summing to 5.0 min.", "Together these used 4.3 vCPU-hours."]}}